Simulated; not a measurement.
{"series": "Ions by the loss of NHMe2 from MH2(NHMe2), in the gas", "what_changes": "the central atom, M", "about": "These values are gathered from the members' own records, and the series may have further members that aren't given here. A pair of members is compared in the methods that have both. The methods disagree on it if two put it in opposite orders, each by more than any stated margin, and it's otherwise too close to tell if one is within that margin. Signs are counted likewise. A percentage is null where the mean size is within the margin. Agreement between methods doesn't show that they're right.", "quantities": [{"quantity": "the threshold at 0 K of dissociative ionisation, in eV", "methods_and_checks": ["A threshold is the least energy that an electron has to bring for the parts at rest, with no barrier or resonance calculated, and a negative one means that the step gives out energy. Single points in PySCF, in a triple-zeta basis with diffuse functions (quadruple zeta for CCSD(T)), on ωB97X-D3(BJ) structures, with a shared spin–orbit shift and, unless the value is vertical, zero-point energy. A member may never have been made. Each ion has the lowest form that any start reached. Other isomers weren't searched for, and may lie lower. The check that follows covers only the members that are marked as within it. On 16 measured thresholds of dissociative ionisation (of halomethanes, three hydrides and three carbonyls), ωB97M-V is off by a mean of 0.25 eV (2.1%), which passes the limit of 3% that was set beforehand, as do its trends."], "members": [{"member": "e⁻ + SiH2(NHMe2) → SiH2⁺ + HNMe2 + 2 e⁻", "ωB97M-V": 10.43, "PBE0-D3(BJ)": 10.44, "r²SCAN-D4": 10.41, "B2GP-PLYP-D3(BJ)": 10.32, "CCSD(T)": 10.52}, {"member": "e⁻ + GeH2(NHMe2) → GeH2⁺ (as loosely held pieces) + HNMe2 + 2 e⁻", "note": "GeH2⁺ has 2 stretched or broken Ge–H bonds (2.19 Å) and 1 new H–H contact at a bonding distance (0.77 Å). Without the long bonds, its pieces are Ge (Hirshfeld charge +0.82) and H2 (Hirshfeld charge +0.18). So this value isn't comparable with an intact ion's.", "ωB97M-V": 9.9, "PBE0-D3(BJ)": 10.05, "r²SCAN-D4": 10.22, "B2GP-PLYP-D3(BJ)": 9.99, "CCSD(T)": 10.11}, {"member": "e⁻ + SnH2(NHMe2) → SnH2⁺ (as loosely held pieces) + HNMe2 + 2 e⁻", "note": "SnH2⁺ has 2 stretched or broken Sn–H bonds (2.47 Å) and 1 new H–H contact at a bonding distance (0.76 Å). Without the long bonds, its pieces are Sn (Hirshfeld charge +0.86) and H2 (Hirshfeld charge +0.14). So this value isn't comparable with an intact ion's.", "ωB97M-V": 8.74, "PBE0-D3(BJ)": 8.82, "r²SCAN-D4": 8.93, "B2GP-PLYP-D3(BJ)": 8.71, "CCSD(T)": 8.82}], "agreement": {"margin": 0.05, "all methods": {"on_each_member's_sign": {"agree": 3, "disagree": 0}, "on_each_pair's_order": {"agree": 3, "disagree": 0}}, "PBE0-D3(BJ) against ωB97M-V": {"on_each_member's_sign": {"agree": 3, "disagree": 0}, "on_each_pair's_order": {"agree": 3, "disagree": 0}, "mean_difference": 0.08, "mean_absolute_difference_as_percent_of_the_mean_size": 0.8, "mean_absolute_difference_in_changes_between_members_as_percent_of_their_mean_size": 8.3}, "r²SCAN-D4 against ωB97M-V": {"on_each_member's_sign": {"agree": 3, "disagree": 0}, "on_each_pair's_order": {"agree": 3, "disagree": 0}, "mean_difference": 0.163, "mean_absolute_difference_as_percent_of_the_mean_size": 1.8, "mean_absolute_difference_in_changes_between_members_as_percent_of_their_mean_size": 20.1}, "B2GP-PLYP-D3(BJ) against ωB97M-V": {"on_each_member's_sign": {"agree": 3, "disagree": 0}, "on_each_pair's_order": {"agree": 3, "disagree": 0}, "mean_difference": -0.0167, "mean_absolute_difference_as_percent_of_the_mean_size": 0.8, "mean_absolute_difference_in_changes_between_members_as_percent_of_their_mean_size": 11.8}, "CCSD(T) against ωB97M-V": {"on_each_member's_sign": {"agree": 3, "disagree": 0}, "on_each_pair's_order": {"agree": 3, "disagree": 0}, "mean_difference": 0.127, "mean_absolute_difference_as_percent_of_the_mean_size": 1.3, "mean_absolute_difference_in_changes_between_members_as_percent_of_their_mean_size": 7.7}}}, {"quantity": "the threshold at 0 K of dissociative attachment, with the electron on what remains, in eV", "methods_and_checks": ["A threshold is the least energy that an electron has to bring for the parts at rest, with no barrier or resonance calculated, and a negative one means that the step gives out energy. Single points in PySCF, in a triple-zeta basis with diffuse functions (quadruple zeta for CCSD(T)), on ωB97X-D3(BJ) structures, with a shared spin–orbit shift and, unless the value is vertical, zero-point energy. A member may never have been made. Each ion has the lowest form that any start reached. Other isomers weren't searched for, and may lie lower. Thresholds of attachment aren't checked against measurements."], "members": [{"member": "e⁻ + SiH2(NHMe2) → SiH2⁻ + HNMe2", "ωB97M-V": 0.41, "PBE0-D3(BJ)": 0.27, "r²SCAN-D4": 0.16, "B2GP-PLYP-D3(BJ)": 0.39, "CCSD(T)": 0.35}, {"member": "e⁻ + GeH2(NHMe2) → GeH2⁻ + HNMe2", "ωB97M-V": 0.15, "PBE0-D3(BJ)": 0.09, "r²SCAN-D4": 0.02, "B2GP-PLYP-D3(BJ)": 0.22, "CCSD(T)": 0.16}, {"member": "e⁻ + SnH2(NHMe2) → SnH2⁻ + HNMe2", "ωB97M-V": -0.11, "PBE0-D3(BJ)": -0.17, "r²SCAN-D4": -0.23, "B2GP-PLYP-D3(BJ)": -0.03, "CCSD(T)": -0.1}], "agreement": {"margin": 0.05, "all methods": {"on_each_member's_sign": {"agree": 1, "disagree": 0, "too_close_to_tell": 2}, "on_each_pair's_order": {"agree": 3, "disagree": 0}}, "PBE0-D3(BJ) against ωB97M-V": {"on_each_member's_sign": {"agree": 3, "disagree": 0}, "on_each_pair's_order": {"agree": 3, "disagree": 0}, "mean_difference": -0.0867, "mean_absolute_difference_as_percent_of_the_mean_size": 38.8, "mean_absolute_difference_in_changes_between_members_as_percent_of_their_mean_size": 15.4}, "r²SCAN-D4 against ωB97M-V": {"on_each_member's_sign": {"agree": 2, "disagree": 0, "too_close_to_tell": 1}, "on_each_pair's_order": {"agree": 3, "disagree": 0}, "mean_difference": -0.167, "mean_absolute_difference_as_percent_of_the_mean_size": 74.6, "mean_absolute_difference_in_changes_between_members_as_percent_of_their_mean_size": 25.0}, "B2GP-PLYP-D3(BJ) against ωB97M-V": {"on_each_member's_sign": {"agree": 2, "disagree": 0, "too_close_to_tell": 1}, "on_each_pair's_order": {"agree": 3, "disagree": 0}, "mean_difference": 0.0433, "mean_absolute_difference_as_percent_of_the_mean_size": 25.4, "mean_absolute_difference_in_changes_between_members_as_percent_of_their_mean_size": 19.2}, "CCSD(T) against ωB97M-V": {"on_each_member's_sign": {"agree": 3, "disagree": 0}, "on_each_pair's_order": {"agree": 3, "disagree": 0}, "mean_difference": -0.0133, "mean_absolute_difference_as_percent_of_the_mean_size": 11.9, "mean_absolute_difference_in_changes_between_members_as_percent_of_their_mean_size": 13.5}}}]}